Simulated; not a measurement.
{"formula": "Ca4PS2Br", "space_group": "P2/m", "property": "effective masses", "method": {"name": "r²SCAN without spin–orbit coupling or phonons, as the bare bands' conductivity masses, averaged over each edge's carriers at 300 K", "program": "The DFT code and BoltzTraP2 26.3.1", "known_error": "In our tests against HSE06 with spin–orbit coupling, r²SCAN's mean masses were 8% off for the electrons of 12 semiconductors and 13% off for the holes of nine, which were mostly too light."}, "notes": ["A carrier's mass is the harmonic mean over directions.", "The distance to the next band is the least at one k-point, among the states within 0.1 eV of the edge."], "values": {"electron_mass_mₑ": 0.45, "electron_masses_by_direction_mₑ": {"along b": 0.32, "along [101]": 0.34, "along [10−1]": 1.5}, "electron_density_of_states_mass_mₑ": 0.56, "effective_density_of_conduction_states_at_300_K_per_cm3": 1.1e+19, "conduction_bottom_at": "Γ", "distance_to_the_next_conduction_band_eV": 0.02, "hole_mass_mₑ": 0.67, "hole_masses_by_direction_mₑ": {"along b": 0.27, "at 7° from [101]": 2.1, "at 7° from [10−1]": 3.7}, "hole_density_of_states_mass_mₑ": 1.1, "effective_density_of_valence_states_at_300_K_per_cm3": 2.8e+19, "valence_top_at": "Γ", "distance_to_the_next_valence_band_eV": 0.34}, "structure": {"cell": {"a": 7.096, "b": 4.126, "c": 7.112, "beta": 108.69}, "sites": [["Ca", "2m", 0.2667, 0, 0.7761], ["Ca", "2n", 0.2502, 0.5, 0.2339], ["P", "1a", 0, 0, 0], ["S", "1e", 0.5, 0.5, 0], ["S", "1g", 0.5, 0, 0.5], ["Br", "1f", 0, 0.5, 0.5]], "relaxed_in": "r²SCAN", "starting_structure": "a calculated one from the Alexandria database"}, "ground_state": {"method": "r²SCAN", "program": "dft", "energy_above_hull_meV_per_atom": 45, "magnetic_order": "none"}, "notes_on_the_results": {"notes": ["The remaining notes are on the crystal's structure and ground state.", "At its size, the gap in r²SCAN is typically 20 to 40% too narrow, by our tests, and can be under half the real one."]}, "run_times": {"this_property": ["r²SCAN single point with band energies, 2 runs (8 atoms, 54 k-points): 9 s (bands at 5 k-points) and 21 s (bands at 78 k-points) on 4 vCPUs (Intel Xeon).", "r²SCAN single point with band energies, 4 runs (8 atoms, 54 k-points): from 7 s (bands at 260 k-points) to 9 s (bands at 320 k-points) on 16 vCPUs, summing to 32 s.", "BoltzTraP2, band interpolation and Boltzmann transport (8 atoms, 4 bands, 601 irreducible k-points): 24 s on 4 vCPUs (AMD EPYC).", "Together these used 12 vCPU-minutes."]}}